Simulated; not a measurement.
{"formula": "Hf2ZrNb", "space_group": "P4/mmm", "property": "Bader charges", "method": {"name": "r²SCAN, with Bader's analysis of the density", "program": "our DFT code", "known_error": "In our tests on over 100 crystals, our DFT code's and VASP's mean charges of an element differed by 0.01 e in the median, and by about 0.3 e at most, in perchlorates, where our DFT code's match a calculation with all the electrons."}, "notes": ["A Bader charge is not an oxidation state: in a salt it's usually smaller, and in an alloy it also counts how the atoms share the space.", "Our own script averages the atoms' charges, and gives any maximum of the density on a bond between two like atoms of a non-metal or metalloid to those atoms.", "Electrons between the atoms, as in an electride, count as an atom's unless the density has a maximum there.", "The values leave out spin–orbit coupling."], "caution": "The crystal's structure or ground state is in some doubt; see the notes after the results.", "values": {"mean_charges_e": {"Hf": 0.22, "Zr": 0.35, "Nb": -0.79}, "mean_basin_volumes_Å3": {"Hf": 20.8, "Zr": 21.5, "Nb": 22.7}}, "structure": {"cell": {"a": 3.472, "c": 7.114}, "sites": [["Hf", "2g", 0, 0, 0.2784], ["Zr", "1c", 0.5, 0.5, 0], ["Nb", "1d", 0.5, 0.5, 0.5]], "relaxed_in": "r²SCAN", "starting_structure": "a calculated one from the Alexandria database"}, "ground_state": {"method": "r²SCAN", "program": "our DFT code", "energy_above_hull_meV_per_atom": 126, "magnetic_order": "antiferromagnetic", "kind_of_order_is_decided_in_this_method": false}, "notes_on_the_results": {"notes": ["The remaining notes are on the crystal's structure and ground state.", "The magnetic order is undecided, since the lowest states are too close to rank with confidence. DFT often gives a metal weak moments that the real one lacks, so this one's may not be real."]}, "run_times": {"this_property": ["Our DFT code, r²SCAN single point with Bader charges (8 atoms, 1,200 k-points, spin-polarised): 37 s on 16 vCPUs (AMD EPYC)."]}}